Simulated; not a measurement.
{"formula": "V5Ge3", "space_group": "I4/mcm", "property": "surface energy and work function", "of": {"face": "(1 0 1)", "termination": "V, with Ge at 0.38 Å beneath it as cut"}, "method": {"name": "r²SCAN on a slab", "program": "dft", "known_error": "In our r²SCAN tests on four faces of Fe and Ni, work functions were 0.25 to 1.0 eV too low, and Fe's mean surface energy matched measurement; other magnets' are untested."}, "notes": ["Those differ slightly, which adds to the error of any difference between the runs, and can by itself fail a check.", "The slab was started in the crystal's magnetic order, and no other was tried at the face.", "The surface stress is rough: in our test on one face of a metal, it went from 0.8 to 1.9 N/m with the mesh and the thickness.", "The moments are sizes, for each element's outermost atoms, however deep those lie. Each is within a sphere whose radius is about 0.4 of its atom's shortest bond, so a change in that bond at the face changes the value by that alone.", "The cut breaks 31.1 V–Ge (2.53 to 2.76 Å), 29.2 V–V (2.41 to 3.26 Å) and 1.9 Ge–Ge (2.41 Å) bonds per nm², for the two new faces together.", "The slab is bare and stoichiometric. A learned potential (PET-OMat) chose its cut and starting positions, from which r²SCAN relaxed it. A reconstruction may have been missed, and no other thickness was tried.", "The remaining notes are on the crystal's structure and ground state.", "r²SCAN can give a metal moments that are too large, or that the real one lacks, and can choose the wrong order."], "caution": "The crystal's structure or ground state is in some doubt; see the notes after the results.", "structure": {"cell": {"a": 9.584, "c": 4.824}, "sites": [["V", "4b", 0, 0.5, 0.25], ["V", "16k", 0.0763, 0.228, 0], ["Ge", "4a", 0, 0, 0.25], ["Ge", "8h", 0.165, 0.665, 0]], "relaxed_in": "r²SCAN", "starting_structure": "a calculated one from the Materials Project", "slab": {"atoms": 48, "thickness_A": 12.9, "surface_cell": {"a": 7.19, "b": 7.19, "gamma": 83.5}}}, "values": {"surface_energy_J_per_m2": 1.79, "work_function_eV": 4.25, "tensile_surface_stress_averaged_over_directions_N_per_m": 0.8, "outer_atoms_move_out_from_slab_middle_A": {"V": -0.29}, "moment_within_spheres_of_topmost_atoms_μB": {"V": 1.75}, "their_moment_within_spheres_in_the_crystal_μB": {"V": 1.05}}, "ground_state": {"method": "r²SCAN", "program": "dft", "energy_above_hull_meV_per_atom": 0, "magnetic_order": "antiferromagnetic"}, "notes_on_the_results": {"notes": ["The remaining notes are on the crystal's structure and ground state.", "Learned potentials relaxed some other structures of this formula and put them higher, and DFT didn't calculate them, so one may still be lower."]}, "run_times": {"this_property": ["The learned potential PET-OMat, first guess at the structure, which DFT may not use (16 atoms): 11 s on 4 vCPUs (AMD EPYC).", "The learned potential PET-OMat, screening and relaxations of candidate slabs, 4 runs (at most 96 atoms): from 68 s (1 face) to 3.4 min (12 faces) on 16 vCPUs (AMD EPYC), summing to 7.6 min.", "r²SCAN relaxation in a fixed cell, 2 runs (48 atoms, spin-polarised, cell with vacuum): 2.5 min (32 k-points, 5 steps) and 3.2 min (36 k-points, 6 steps) on 16 vCPUs (AMD EPYC).", "r²SCAN single point, 7 runs (spin-polarised): from 1.7 min (16 atoms, 1,024 k-points) to 5.2 min (64 atoms, 48 k-points, cell with vacuum) on 16 vCPUs (AMD EPYC), summing to 22 min.", "r²SCAN relaxation in a fixed cell, 2 runs (spin-polarised, cell with vacuum): 18 min (32 atoms, 64 k-points, 7 steps) and 73 min (64 atoms, 24 k-points, 6 steps) on 16 vCPUs (AMD EPYC).", "r²SCAN single point (32 atoms, 144 k-points, spin-polarised, cell with vacuum): 16 min on 16 vCPUs (AMD EPYC).", "Together these used 38 vCPU-hours.", "These runs were for 4 cuts of its faces together."]}}